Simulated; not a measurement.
{"formula": "Rb4BiPu3O12", "space_group": "I4/mmm", "property": "band gap", "method": {"name": "HSE06, without phonons or spin–orbit coupling", "program": "dft", "known_error": "We have no test on such magnets, and in our tests on four magnetic dioxides of actinides HSE06 missed the measured gap by 0.3 eV on average."}, "notes": ["Whether the gap is direct is left open, since the calculated cell is nearly 4 copies of a smaller one, whose bands it folds together.", "Spin–orbit coupling, which is left out, may narrow this gap.", "In our tests on 266 insulators with bismuth, it took 0.45 eV off the gap in the median, and up to 1.7.", "HSE06 with spin–orbit coupling isn't set up here for magnets.", "The remaining notes are on the crystal's structure and ground state.", "A partly filled 5f shell has several states in r²SCAN, and a calculation can end in one that is up to 0.1 eV per atom above the lowest, with another gap and another ranking of the magnetic orders. An order of the 5f electrons can distort a crystal far more here than it really does: in our tests it strained a cubic one by 3.5%.", "r²SCAN puts the filled 5f levels of plutonium too high and the empty ones too low, so the real gap may be much wider than r²SCAN's, as it was by 1.5 to 2 eV in our tests of three dioxides.", "r²SCAN can choose the wrong magnetic order, or give one to a crystal that really has none."], "caution": "The crystal's structure or ground state is in some doubt; see the notes after the results.", "values": {"band_gap_eV": 1.98, "gap_type": null, "least_direct_gap_eV": null, "band_gap_with_spin_orbit_eV": null}, "structure": {"cell": {"a": 8.669, "c": 8.653}, "sites": [["Rb", "8f", 0.25, 0.25, 0.25], ["Bi", "2a", 0, 0, 0], ["Pu", "2b", 0, 0, 0.5], ["Pu", "4c", 0, 0.5, 0], ["O", "4d", 0, 0.5, 0.25], ["O", "4e", 0, 0, 0.2658], ["O", "8i", 0.271, 0, 0], ["O", "8j", 0.2684, 0.5, 0]], "relaxed_in": "r²SCAN", "starting_structure": "a calculated one from the Alexandria database"}, "ground_state": {"method": "r²SCAN", "program": "dft", "energy_above_hull_meV_per_atom": 25, "band_gap_eV": 0.47, "band_gap_with_spin_orbit_eV": 0.0, "magnetic_order": "ferrimagnetic"}, "notes_on_the_results": {"notes": ["The remaining notes are on the crystal's structure and ground state.", "The crystal's relaxation began in space group Im-3m with 20 atoms in the primitive cell, and didn't keep that symmetry.", "The ground state's moments on plutonium are the spins alone, without the orbital moments that spin–orbit coupling brings. The real moments on plutonium, and their order, may be quite different, or they may vanish."]}, "run_times": {"this_property": ["HSE06 single point with band energies, 2 runs (20 atoms, 3×3×3 k-mesh, bands at 4 k-points, spin-polarised): 4.5 to 5.4 min each on 16 vCPUs (Intel Xeon).", "PBEsol+U single point, 2 runs (20 atoms, 2×2×2 k-mesh, spin-polarised): 13 to 24 s each on 4 vCPUs (Intel Xeon).", "PBEsol+U search for the lowest filling of the orbitals (20 atoms, 2×2×2 k-mesh, spin-polarised, light settings): 7.5 min on 4 vCPUs (Intel Xeon).", "Together these used 3.2 vCPU-hours."]}}